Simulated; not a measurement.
{"material": "amorphous Zr₃₉Cu₃₃Ti₂₈", "nominal_atomic_percent": {"Cu": 33.0, "Ti": 28.0, "Zr": 39.0}, "how_its_cells_were_made": "The learned potential PET-MAD-S 1.6 cooled 6 melts of about 100 atoms (starting temperature 1600 to 2000 K) at 13 to 16 K/ps, with its pressure corrected to DFT's, to 45% of their starting temperature, and then to 300 K in a few ps. VASP, in r²SCAN at one k-point, without spin, then relaxed each glass's atoms and volume at 0 K. So fast a quench leaves more disorder than a real glass has, and the composition may really crystallise or unmix.", "cell": "Number 4 of 6. One cell's values scatter about the glass's.", "atoms_in_the_cell": {"Cu": 34, "Ti": 29, "Zr": 40}, "structure": {"method": "A learned potential's quench, relaxed in r²SCAN by VASP.", "cubic_cell_side_angstrom": 12.206, "positions_angstrom": {"Cu": [[5.41, 2.55, 0.65], [9.25, 6.73, 10.71], [11.25, 10.73, 2.21], [5.99, 10.18, 11.71], [5.64, 4.73, 11.32], [3.71, 11.08, 4.68], [7.42, 1.04, 8.18], [0.71, 0.33, 2.17], [4.84, 0.49, 3.06], [6.63, 11.38, 9.64], [1.88, 6.81, 0.45], [2.19, 3.78, 3.05], [8.17, 2.27, 0.26], [0.14, 7.99, 4.47], [2.86, 10.9, 9.04], [9.4, 3.45, 2.11], [0.2, 1.7, 0.17], [2.51, 1.16, 3.82], [5.27, 3.96, 6.17], [10.82, 0.36, 3.79], [4.36, 1.22, 5.48], [5.74, 0.21, 0.84], [9.0, 2.26, 10.03], [10.67, 10.11, 4.61], [2.4, 9.07, 4.15], [7.98, 4.44, 10.93], [11.92, 3.22, 9.69], [9.13, 7.17, 8.08], [10.8, 7.8, 0.02], [11.85, 3.74, 7.02], [7.21, 4.13, 4.47], [3.16, 9.54, 6.88], [0.53, 1.68, 7.91], [0.7, 8.69, 11.18]], "Ti": [[3.77, 8.01, 2.2], [9.28, 5.4, 3.65], [0.58, 9.4, 6.55], [3.99, 6.58, 7.38], [7.5, 3.67, 8.09], [4.95, 4.49, 8.67], [1.94, 8.33, 8.84], [0.15, 6.22, 10.6], [8.41, 9.01, 0.91], [1.74, 1.39, 10.07], [11.08, 0.94, 10.5], [8.72, 11.01, 2.71], [9.87, 7.34, 5.67], [3.68, 3.11, 10.75], [7.98, 9.26, 4.67], [10.24, 0.82, 1.24], [8.82, 6.2, 0.87], [10.01, 1.99, 7.72], [8.09, 11.83, 12.05], [1.88, 6.28, 3.16], [6.87, 1.96, 5.84], [9.41, 4.78, 6.42], [0.81, 11.14, 4.22], [11.07, 8.22, 9.45], [6.38, 11.56, 4.63], [2.29, 7.1, 5.74], [11.58, 12.04, 6.5], [0.49, 1.88, 5.2], [9.27, 11.65, 9.14]], "Zr": [[12.03, 2.86, 2.59], [10.08, 4.92, 9.06], [8.16, 9.19, 10.27], [3.21, 11.01, 1.94], [1.31, 4.08, 11.9], [10.26, 8.1, 2.81], [3.89, 5.08, 1.19], [11.7, 5.74, 1.66], [4.78, 3.0, 3.52], [2.61, 4.06, 5.69], [9.79, 2.61, 4.83], [8.76, 12.03, 5.8], [2.23, 12.15, 6.68], [6.02, 7.39, 0.04], [1.21, 11.46, 11.9], [4.6, 5.93, 4.14], [4.94, 8.86, 9.16], [1.95, 4.28, 8.62], [10.6, 10.46, 11.73], [4.23, 1.89, 8.17], [6.89, 4.39, 1.66], [0.1, 10.99, 9.06], [5.35, 11.51, 7.3], [3.42, 6.36, 10.41], [7.3, 9.3, 7.4], [6.91, 6.25, 6.2], [6.42, 2.04, 10.46], [0.92, 8.92, 1.75], [3.32, 9.17, 11.68], [11.9, 5.2, 4.78], [6.01, 10.03, 2.19], [7.57, 1.42, 2.83], [4.2, 12.13, 10.86], [6.88, 6.39, 9.34], [7.14, 7.23, 2.92], [0.06, 6.54, 7.48], [2.88, 1.76, 1.05], [5.07, 8.77, 5.25], [10.12, 9.68, 7.2], [10.4, 3.77, 11.95]]}}, "density": {"method": "The volume that VASP's r²SCAN gave after the learned potential's quench.", "known_error": "Against 31 measured amorphous metals it was 3% high on average, and its root-mean-square error in a change was 9%.", "g_per_cm3": 6.57}, "resistivity": {"method": "Calculated by the Kubo–Greenwood formula, in r²SCAN without spin, by our plane-wave PAW DFT code, at 500 eV on a shifted 3×3×3 mesh. The formula's delta function is broadened to a half-width of 0.1 eV at 1/e of its height. The conductivity is averaged over the axes. The structure is VASP's relaxed one, with no thermal motion, so the temperature enters only by the Fermi function. Spin–orbit coupling, localisation beyond the cell, and a real sample's impurities, voids and surfaces are left out.", "known_error": "It narrowly missed our bar on 93 measured amorphous metals with under 40% of Mn, Fe and Co. It was about 10% low on average, and the root-mean-square error of the logarithm was 26% (32% among films), against 53% for one constant. By a split made afterwards, the 71 that are based on transition metals give 21% against 28%, with 83% of clearly different pairs in the right order, where our bar is 85%. All ten that measure over 300 µΩ cm came out at 0.4 to 0.7 of that. Only one of the 93 held nitrogen, and none was a boride or phosphide of an early transition metal.", "cautions": ["Some of these results are doubtful; see the notes after them."], "at_300_k_microohm_cm": 177.0, "at_other_broadenings_microohm_cm": {"0.05 eV": 182.0, "0.2 eV": 172.0, "0.4 eV": 163.0}, "notes_on_the_results": {"cautions": ["In this cell, the program found no broadening at which the conductivity is level at 300 K.", "Among the checked alloys that were calculated at 100 to 200 µΩ cm, one constant did as well as this method (22%), so a small difference from another such alloy may not be real."]}}, "density_of_states": {"method": "Our sums over the same levels, in r²SCAN without spin, by our plane-wave PAW DFT code, each broadened by exp(−x²/s²) with s = 0.15 eV, and counting both spins.", "known_error": "It wasn't checked against measurements. A measured Sommerfeld coefficient is larger than the bare one, by the electrons' coupling to vibrations and spins.", "at_the_fermi_level_per_ev_and_atom": 1.0}, "run_times": ["r²SCAN ground state and Kubo–Greenwood sums in our DFT code (103 atoms): 391 s on 16 vCPUs (AMD EPYC)."]}